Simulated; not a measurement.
{"formula": "Sr2RhPtZn6", "space_group": "Fm-3m", "property": "electric field gradients and quadrupole couplings", "method": {"name": "r²SCAN", "program": "dft", "known_error": "In our tests on 74 crystals, 83 quadrupole couplings of various elements lay typically 10% from the measured ones, and within 25% four times in five, though small ones can be far off."}, "notes": ["The gradients are for atoms at rest. Vzz is the tensor's principal value of largest size. A coupling is the size of eQVzz/h, for the isotope's tabulated quadrupole moment Q (Stone, IAEA, INDC(NDS)-0833, 2021).", "Spin–orbit coupling is left out, which can move the gradients at and beside Pt. In our tests it moved some heavy elements' by next to nothing, and Bi's in Bi₂Se₃ by over half."], "values": {"sites": {"Sr": {"Vzz_1e21_V_per_m2": 0.0}, "Rh": {"Vzz_1e21_V_per_m2": 0.0}, "Pt": {"Vzz_1e21_V_per_m2": 0.0}, "Zn": {"Vzz_1e21_V_per_m2": -13.8, "asymmetry": 0.0, "Vzz_axis": "along ⟨100⟩ (along its bonds to Pt and Rh)", "isotope": "67Zn", "quadrupole_coupling_size_MHz": 40.8, "highest_NQR_line_MHz": 12.2}}}, "structure": {"cell": {"a": 9.614}, "sites": [["Sr", "8c", 0.25, 0.25, 0.25], ["Rh", "4a", 0, 0, 0], ["Pt", "4b", 0.5, 0.5, 0.5], ["Zn", "24e", 0.2477, 0, 0]], "relaxed_in": "r²SCAN", "starting_structure": "a calculated one from the Alexandria database"}, "ground_state": {"method": "r²SCAN", "program": "dft", "energy_above_hull_meV_per_atom": 72, "magnetic_order": "none"}, "notes_on_the_results": {"notes": ["Among the atoms of Zn, Vzz lies along 3 different directions."]}, "run_times": {"this_property": ["r²SCAN single point with electric field gradients, 2 runs (10 atoms): 16 s (1,024 k-points) and 26 s (12×12×12 k-mesh) on 4 vCPUs."]}}